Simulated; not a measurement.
{"formula": "CuNb2S4", "space_group": "P3m1", "property": "orbital make-up of the electronic states", "method": {"name": "r²SCAN+rVV10, with Löwdin's projections of the states", "program": "our DFT code", "known_error": "In our tests on 61 crystals, our DFT code and VASP agreed within 0.05 eV on a centre and 1 point on a share nine times in ten, but another choice of orbitals often changes a share by 10 to 60% of itself, and typically moves a centre by 0.1 eV, or by 0.3 for an early metal's d and 0.7 for a metal's p."}, "notes": ["Our DFT code projects the states on free atoms' orbitals, made orthogonal by Löwdin's method, and our own script averages over energy, so counts and shares are approximate."], "caution": "The crystal's structure or ground state is in some doubt; see the notes after the results.", "values": {"filled_shells": null, "shares_at_the_fermi_level_percent": null}, "structure": {"cell": {"a": 3.367, "c": 12.651}, "sites": [["Cu", "1a", 0, 0, 0], ["Nb", "1a", 0, 0, 0.2254], ["Nb", "1b", "1/3", "2/3", 0.7044], ["S", "1a", 0, 0, 0.5852], ["S", "1a", 0, 0, 0.8277], ["S", "1b", "1/3", "2/3", 0.0985], ["S", "1b", "1/3", "2/3", 0.3455]], "relaxed_in": "r²SCAN+rVV10", "starting_structure": "a calculated one from the Materials Project"}, "ground_state": {"method": "r²SCAN+rVV10", "program": "our DFT code", "energy_above_hull_meV_per_atom": 33, "magnetic_order": "ferromagnetic", "kind_of_order_is_decided_in_this_method": false}, "notes_on_the_results": {"notes": ["A run for this analysis departs from the ground state's: a moment differs by 0.16 μB. So one of the two isn't converged, or they are in different states. For that reason its figures, which follow, don't count as the crystal's values. Filled states per atom, of the shells that this analysis covers, with their centre, and in brackets their mean energies around the 10% and the 90% mark: Cu 3d, 9.7 electrons at −2.74 eV (−4.88 to −1.50); Nb 4d, 4.1 electrons at −3.03 eV (−9.11 to −0.26); S 3p, 4.5 electrons at −3.80 eV (−6.24 to −1.49). Energies are from the Fermi level, and states are counted down to −12 eV, or −17 for Nb 4d and S 3p. A shell may have gaps between its marks, and a little weight in a distant band can pull either one far out.", "A run for this analysis departs from the ground state's: a moment differs by 0.16 μB. So one of the two isn't converged, or they are in different states. For that reason its figures, which follow, don't count as the crystal's values. States at the Fermi level, per eV and per atom of each element: Cu 3d 0.086, Nb 4d 0.909 and S 3p 0.120. So the states there are 3% Cu 3d, 73% Nb 4d, 19% S 3p and 5% in other orbitals. All the states, of both spins, per eV and atom: 0.358 at the Fermi level. Below it they average 0.682 over 0.3 eV and 0.469 over 1.5 eV, and above it 0.257 and 0.096. Within 1.5 eV of the Fermi level, and averaged over about 0.1 eV, that density is highest (0.95) at the lower end of that range. Unaveraged, it is under 0.002, as in a gap or a very light band, from about +1.39 to +1.59 eV.", "The remaining notes are on the crystal's structure and ground state.", "The crystal lies 33 meV per atom above another structure of this formula, one from our own calculations in space group Cm.", "The magnetic order is undecided, since the lowest states are too close to rank with confidence. DFT often gives a metal weak moments that the real one lacks, so this one's may not be real."]}, "run_times": {"this_property": ["Our DFT code, r²SCAN+rVV10 single point with density of states, 4 runs (7 atoms, 2,904-point k-mesh for the density of states, spin-polarised): from 48 s (432 k-points) to 96 s (1,620 k-points) on 16 vCPUs (AMD EPYC), summing to 4.6 min."]}}